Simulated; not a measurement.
{"formula": "La2Pd3AuSi4", "space_group": "P-4m2", "property": "Bader charges", "method": {"name": "r²SCAN, with Bader's analysis of the density", "program": "our DFT code", "known_error": "In our tests on over 100 crystals, our DFT code's and VASP's mean charges of an element differed by 0.01 e in the median, and by about 0.3 e at most, in perchlorates, where our DFT code's match a calculation with all the electrons."}, "notes": ["Sites are numbered by element in the order of the structure's list, and are given only where an element's atoms differ by 0.05 e or more.", "A Bader charge is not an oxidation state: in a salt it's usually smaller, and in an alloy it also counts how the atoms share the space.", "Our own script averages the atoms' charges, and gives any maximum of the density on a bond between two like atoms of a non-metal or metalloid to those atoms.", "Electrons between the atoms, as in an electride, count as an atom's unless the density has a maximum there.", "The values leave out spin–orbit coupling."], "values": {"mean_charges_e": {"La": 1.59, "Pd": -1.01, "Au": -1.01, "Si": 0.22}, "charges_of_unlike_sites_e": {"Pd1": -0.66, "Pd2": -1.19, "Si1": 0.28, "Si2": 0.28, "Si3": 0.15}, "mean_basin_volumes_Å3": {"La": 20.8, "Pd": 20.2, "Au": 22.3, "Si": 15.5}}, "structure": {"cell": {"a": 4.306, "c": 10.043}, "sites": [["La", "2g", 0, 0.5, 0.2554], ["Pd", "1a", 0, 0, 0], ["Pd", "2g", 0, 0.5, 0.6175], ["Au", "1b", 0.5, 0.5, 0], ["Si", "1c", 0.5, 0.5, 0.5], ["Si", "1d", 0, 0, 0.5], ["Si", "2g", 0, 0.5, 0.8642]], "relaxed_in": "r²SCAN", "starting_structure": "a calculated one from the Alexandria database"}, "ground_state": {"method": "r²SCAN", "program": "our DFT code", "energy_above_hull_meV_per_atom": 14, "magnetic_order": "none"}, "run_times": {"this_property": ["Our DFT code, r²SCAN single point with Bader charges (10 atoms, 486 k-points): 37 s on 4 vCPUs (AMD EPYC)."]}}